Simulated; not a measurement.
{"formula": "Pd2AuZn3", "space_group": "P4/mmm", "property": "Bader charges", "method": {"name": "r²SCAN, with Bader's analysis of the density", "program": "our DFT code", "known_error": "In our tests on over 100 crystals, our DFT code's and VASP's mean charges of an element differed by 0.01 e in the median, and by about 0.3 e at most, in perchlorates, where our DFT code's match a calculation with all the electrons."}, "notes": ["Sites are numbered by element in the order of the structure's list, and are given only where an element's atoms differ by 0.05 e or more.", "A Bader charge is not an oxidation state: in a salt it's usually smaller, and in an alloy it also counts how the atoms share the space.", "Our own script averages the atoms' charges, and gives any maximum of the density on a bond between two like atoms of a non-metal or metalloid to those atoms.", "Electrons between the atoms, as in an electride, count as an atom's unless the density has a maximum there.", "The values leave out spin–orbit coupling."], "values": {"mean_charges_e": {"Pd": -0.48, "Au": -0.57, "Zn": 0.51}, "charges_of_unlike_sites_e": {"Zn1": 0.48, "Zn2": 0.53}, "mean_basin_volumes_Å3": {"Pd": 16.8, "Au": 19.5, "Zn": 11.3}}, "structure": {"cell": {"a": 2.934, "c": 10.111}, "sites": [["Pd", "2g", 0, 0, 0.3396], ["Au", "1a", 0, 0, 0], ["Zn", "1d", 0.5, 0.5, 0.5], ["Zn", "2h", 0.5, 0.5, 0.1788]], "relaxed_in": "r²SCAN", "starting_structure": "a calculated one from the Alexandria database"}, "ground_state": {"method": "r²SCAN", "program": "our DFT code", "energy_above_hull_meV_per_atom": 12, "magnetic_order": "none"}, "run_times": {"this_property": ["Our DFT code, r²SCAN single point with Bader charges (6 atoms, 972 k-points): 21 s on 4 vCPUs (AMD EPYC)."]}}